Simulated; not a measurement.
{"formula": "ScCo2Si2", "space_group": "I4/mmm", "property": "optical response and colour of a metal", "method": {"name": "r²SCAN", "program": "dft", "known_error": "In our tests on 21 metals, its reflectance near 633 nm missed the measured one by 4 percentage points in the median, but by 19 to 28 in copper, TiN and AuAl₂, and in an earlier test by 38 in VN."}, "notes": ["The spectrum is that of independent particles, without local fields or spin–orbit coupling. The free electrons' damping isn't calculated, but taken as 0.1 eV. The transitions between bands are smeared by 0.1 eV, and their lifetimes, which would smooth peaks and dips, are left out.", "A reflectance is a flat surface's at normal incidence, and the colour is that of its mirror reflection in daylight. They and ε are means over polarisations. The film is free-standing and has that mean ε, and the sunlight is AM1.5G. The sphere is far smaller than the wavelength, and a value for a range is a mean over photon energy. The dip is the lowest clear local minimum from 390 to 750 nm, and its place is only rough.", "The lowest plasmon is taken as the first energy at which ε₁ rises through zero with an ε₂ under 2, or under 5 if that zero is sharp. The strongest peak of energy loss can lie far higher. Over 8 eV ε₁ often grazes zero, so the plasmon can be many eV wide, and another zero could have counted. Its energy hasn't been tested against measurement."], "structure": {"cell": {"a": 3.745, "c": 9.547}, "sites": [["Sc", "2a", 0, 0, 0], ["Co", "4d", 0, 0.5, 0.25], ["Si", "4e", 0, 0, 0.3753]], "relaxed_in": "r²SCAN", "starting_structure": "a calculated one from the Materials Project"}, "values": {"unscreened_plasma_energy_of_free_electrons_eV": 4.13, "least_unscreened_plasma_energy_over_polarisations_eV": 3.53, "polarisation_of_plasmon_and_onset": "along c", "lowest_plasmon_eV": 19.14, "interband_onset_eV": null, "reflectance_percent": {"450 nm": 42, "550 nm": 42, "633 nm": 52, "650 nm": 53}, "permittivity_at_633_nm": {"ε1": -4.1, "ε2": 14}, "dip_in_reflectance": {"wavelength_nm": 500, "reflectance_percent": 38}, "interband_ε2": {"0.5 eV": 48, "0.75 eV": 41, "1 eV": 29, "1.25 eV": 25, "1.5 eV": 21, "2 eV": 13, "3 eV": 14, "5 eV": 7.3}, "plasmonic_quality_−ε1/ε2_at_633_nm": 0.29, "colour_CIELAB": {"L*": 71, "a*": 8, "b*": 2, "C*": 8}, "sunlight_absorbed_by_an_opaque_piece_percent": 45, "daylight_through_a_10_nm_film_percent": 40, "width_of_hyperbolic_range_eV": 0.0, "absorption_of_a_small_sphere_in_water_um2_per_um3": {"400 to 700 nm": 17, "700 to 1350 nm": 6.3}, "mean_interband_ε2_from_800_to_2500_nm": 32}, "ground_state": {"method": "r²SCAN", "program": "dft", "energy_above_hull_meV_per_atom": 0, "magnetic_order": "none"}, "notes_on_the_results": {"notes": ["The free electrons' plasma energy is 4.13 eV (3.5 across c and 5.1 along c). The plasmon is given for light polarised along c, where the crystal conducts best. That polarisation's ε₁ first rises through zero at 1.97 eV, but with an ε₂ of 6.8 that is too damped to count as a plasmon. The lowest zero that is sharp, or has little loss, is the plasmon at 19.14 eV.", "Up to 8 eV, the mean ε₂ of the transitions between bands has local peaks of 49 at 0.6 eV, 14 at 3.0 eV and 9.0 at 5.5 eV. For light polarised along c, the ε₂ of the transitions between bands is already over 1 at 0.3 eV, the lowest energy that is looked at, so no onset is given. A clear window, in which it stays under 1 just above the plasmon, is looked for only where the plasmon lies under 5 eV.", "At 633 nm, by axis, ε is −6.1 + 17i across c and −0.07 + 6.9i along c. Depending on the polarisation, it reflects 59% across c and 36% along c, a contrast of 23 points.", "The absorption of a small sphere of it in water has no strong, clear peak between 0.5 and 5 eV, but rises to 52 μm² per μm³ by 5 eV. The sphere's plasmon needs ε₁ near −3.5 and a small ε₂.", "From 3.55 eV to 5.45 eV, ε₁ is negative for one polarisation and positive for another, and that is the widest of several such stretches. But to count as hyperbolic it has to be larger in size than ε₂ in both, and no such range is 0.05 eV wide. Within that stretch it comes nearest at 4.15 eV, where ε is 1.4 + 10i across c and −1.5 + 11i along c."]}, "run_times": {"this_property": ["r²SCAN single point with independent-particle optics (5 atoms, 864 k-points, 37 empty bands): 88 s on 4 vCPUs (Intel Xeon)."]}}